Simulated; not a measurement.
{"film": "amorphous In–Ga–Zn oxide (In:Ga:Zn = 10:1:1)", "defect": "one added H", "series": "Added H atoms in amorphous In–Ga–Zn oxide (In:Ga:Zn = 10:1:1), from site to site", "method": "Plane-wave PAW DFT in our DFT code, at the one k-point (¼, ¼, ¼) and at the film's own fixed lattice. r²SCAN found the structures, with the middle of a smooth cutoff at 330 eV in the searches and then at 540 eV. HSE06, DD-PBE0 and HISS are single points at those structures, at 510 eV. DD-PBE0 has 1/ε∞ = 0.25 of exact exchange, by the film's calculated ε∞, and HISS is a double range-separated hybrid. An even number of electrons was relaxed without spin, and then tested for a lower magnetic state in r²SCAN, but in the hybrids only at saddles with a narrow gap. \"HSE06, relaxed\" is no single point, but has each structure converged again in HSE06. At each charge DFT relaxed starting structures about the site, and for a full shell that stayed there a learned potential proposed more. The lowest form at the site was taken, which needn't be the lowest in the cell. Where hops were searched, it then settled, step by step, into any lower minimum that it reaches with its electrons kept, either over less than 0.2 eV or, if that minimum is no hop away, by a way no higher than its lowest hop. Values are for the settled form unless they say otherwise. H was searched throughout one sphere, of radius 3.5 Å about an O, so its forms lie at different places. At +1 it's a hydroxyl. At −1 it was searched as H⁻ on metal, and separately as a hydroxyl beside two electrons that metals trap within 4.2 Å of the H, and a level takes the lower of those in each method unless it says otherwise. That second search mostly began by drawing two metals together as the O between them made way. It had no learned potential, hops or settling, so how fast its form arises is unknown, and charge 0 wasn't started from it. A formation energy has the Fermi level at the conduction edge, counts O from ½O₂ and H from ½H₂ at rest, and has Kumagai and Oba's correction for a charge's images. A level (q/q′) is the Fermi level at which those charges tie. Levels are counted from the same method's conduction edge in the perfect cell, with its atoms at rest, so a negative one is in the gap and a positive one in the band. That edge is at Γ, from a 2×2×2 mesh. Electrons that spread over more than a quarter of the atoms are the band's, and give no value. Atoms' shares and charges, lengths and harmonic wavenumbers are r²SCAN's. A free energy adds the ideal gas and three modes for each atom that comes or goes, and no other change in the film's vibrations or edges. To see whether the glass itself had relaxed, each full shell's form was undone, with any missing O put back in the best of up to 25 holes. A form one hop away wasn't, and may include such a gain. It's the end of one of the lowest few hops, and others may end lower. In, Ga and Zn count as bonded to O within 2.65, 2.35 and 2.5 Å, and to H within 2.45, 2.2 and 2.25. A bond to O is broken or made if it passes that by 0.15 Å on both sides. Coordinates are in Å from the O, the vacant site, the H or the middle of two H.", "film's_making": "The film is modelled by 7 cubic, periodic and stoichiometric cells of 177 atoms, with no surface and no hydrogen of their own. A learned potential cooled each from a melt, at 30 K/ps from 1,900 to 700 K, at no pressure. Most compositions were cooled more slowly, but those like this one then tend to crystallise. 1 more of this film's cells was dropped for beginning to crystallise. r²SCAN relaxed the cells to zero pressure, though a cube keeps a shear stress of about 1 GPa, and aged them: it put a vacancy (neutral, and +2) or a proton at each O, or a hydride beside each metal atom, relaxed, undid that and relaxed again, and kept any form that was over 0.04 eV lower with no O–O or metal–metal bond. A wider search can still find lower ones. A sputtered or ALD film isn't made so, and its structure may differ.", "known_errors": "At 34 sites r²SCAN's search was repeated with twice the effort and another seed. Of their 60 forms, 49 kept their energy within 0.05 eV. Seven came out lower, by up to 0.4 eV (about 30% of r²SCAN's gap), and four higher, by up to 0.75. Forms in five compositions were relaxed again in cells eight times as large, in r²SCAN at the lower cutoff and with no new search. Some bare vacancies then gave their electrons to the band, and fell by 0.4 to 1.5 eV (30% of r²SCAN's gap or more), so the small cell can hold forms that a film wouldn't. They were all three neutral ones whose filled level lay within 0.3 eV of the conduction edge, three of 13 from there to 0.7, and seven of nine at +1 within 0.6, but none of 13 deeper forms. With electrons kept at the defect, 39 levels moved by 0.05 eV (root mean square; 4% of that gap), and 81 formation energies by 0.06, but 20 others, in which more than five atoms move over 0.5 Å, by 0.18 (15%). At the same structures, 16 r²SCAN levels differed in VASP by 0.04 eV, and 40 formation energies by 0.07 (root mean squares; 3 and 5% of the gap). From each method's conduction edge, 29 levels lay on average 0.57 eV higher in r²SCAN than in the RPA with G₀W₀'s edge, and 0.40 higher in HSE06 (19 and 14% of G₀W₀'s gap). DD-PBE0's and HISS's differed from the RPA's by 2 and 5% of it (root mean squares), though their gaps are 17% wider. Those tests were made before the hydroxyl was searched at −1. With about twice the starts its energy stayed within 0.05 eV at 17 of 24 sites, fell at six, by up to 0.3 eV (about 25% of r²SCAN's gap), and rose at one, by 0.4. A site then also starts from the whole cell's other minima, which lowered about one in eight, by a median of 0.3 eV and up to 1.2. Others may be missed by as much. In cells eight times as large, 20 forms with two electrons trapped beside one H were relaxed again too. Five of the nine whose filled level lay over r²SCAN's conduction edge or within 0.3 eV of it gave them to the band, but none of 11 deeper ones. With their electrons kept, their levels moved by 0.05 eV (root mean square; 3% of r²SCAN's gap). With the hydroxyl, 13 r²SCAN levels differed in VASP by 0.02 eV (2% of the gap), and 11 lay on average 0.57 eV over the RPA's, HSE06's 0.36 over, DD-PBE0's 0.04 under and HISS's 0.06 over (19, 12, 1 and 2% of G₀W₀'s gap). The correction for images puts its whole charge at the H, which by a model of two point charges lowers its level by about 0.02 eV.", "lab_check": "We found no measured thermodynamic level or formation energy of this defect in an amorphous film, so those and their trends with composition are unchecked. r²SCAN and HSE06 make H a shallow donor in crystalline ZnO, In₂O₃ and β-Ga₂O₃, as H or muonium is observed to be, while DD-PBE0 and HISS put its (+1/−1) level 0.3 eV under β-Ga₂O₃'s conduction edge. In dense amorphous InGaZnO₄ each method makes the lowest H⁺ stabler than the lowest H⁻ up to the conduction edge, in all eight cells, and in HSE06 no neutral atom was stable at any of 58 sites, as measured carriers and muons imply. A hydroxyl beside two trapped electrons, which was searched after that check, is stabler than the cell's lowest H⁺ at the edge in one of them in DD-PBE0 and HISS, and in none in r²SCAN or HSE06. With no bar set, H⁻'s filled level there (at the 50 or so sites where it stood out from the valence band) was on average 27% shallower in HSE06 than a measured state that grows with H but may be OH's, and 3 to 6% deeper in HISS and DD-PBE0. Five of hydrogen's harmonic wavenumbers in crystalline ZnO and In₂O₃ were 5.3% from measured ones in r²SCAN (root mean square, with the stretches' anharmonicity taken out), which just misses our bar of 5%. HSE06's gap of amorphous InGaZnO₄ is 21% under measured ones, and DD-PBE0's and HISS's are 8 to 9% over.", "cell": {"atoms": "In60 Ga6 Zn6 O105", "side_Å": 13.36, "film's_density_g/cm³": 6.57}, "site": "cell 4, site 117, an O that was chosen at random, apart from its cell's others", "cell's_gap_eV": {"r²SCAN": 1.03, "HSE06": 2.08, "DD-PBE0": 2.76, "HISS": 2.98, "HSE06, relaxed": 2.14}, "calculated_static_permittivity_in_the_correction": 14.6, "charges": [{"charge": "+1", "starting_structures": "50, of which 13 went to another place or bonding", "hydrogen_is": "a hydroxyl", "hydrogen": [{"nearest_O_Å": 0.985, "next_O_Å": 1.95, "between_those_O_Å": 2.86, "nearest_O's_metals": "Zn at 2.08 Å (4 O), In at 2.18 Å (5 O), In at 2.35 Å (6 O)", "Bader_charge_e": 0.61}], "from_the_chosen_site_Å": 1.99, "film's_change": {"furthest_move": "O by 0.60 Å", "move_over_0.5_Å": "1 O", "bonds_made": "1 In–O"}, "atoms_within_3.5_Å_xyz": "H 0.00 0.00 0.00; O -0.69 -0.23 -0.66; O 1.47 1.12 0.63; O 1.68 -1.87 0.07; In -0.57 1.57 -1.89; In -0.19 -2.53 -0.77; Zn -2.58 -0.64 0.11; In 0.29 2.60 1.35; O -0.74 2.95 -0.37; O -1.93 -2.41 0.38; In 2.64 -0.29 1.69; O 0.96 -0.80 2.97; O -0.92 1.63 2.66; O 1.44 1.72 -2.36; O 0.91 -2.05 -2.67", "H's_wavenumbers_cm⁻¹": [3382, 1015, 855], "formation_energy_eV": {"r²SCAN": -1.28, "HSE06": -1.11, "DD-PBE0": -0.81, "HISS": -0.71, "HSE06, relaxed": -1.07}, "of_which_the_images'_correction_in_r²SCAN_eV": 0.11, "to_add_for_a_free_energy_eV": {"for its H, against 0.05 bar of H₂": {"100 °C": 0.44}}}, {"charge": "0", "searched_without": "any start from the hydroxyl beside trapped electrons, which with one electron may be a form too, and the lowest", "starting_structures": "2, of which 1 trapped their charge elsewhere in the film and 1 gave electrons to the conduction band", "no_form": "r²SCAN found none here, and the hybrids weren't tried."}, {"charge": "−1", "searched_as": "H⁻ on metal", "starting_structures": "45, of which 4 went to another place or bonding and 8 gave electrons to the conduction band", "hydrogen_is": "H on metal", "hydrogen": [{"nearest_O_Å": 2.566, "its_metals": "In at 1.85 Å (5 O), In at 2.28 Å (4 O)", "Bader_charge_e": -0.45}], "from_the_chosen_site_Å": 1.93, "film's_change": {"furthest_move": "O by 0.68 Å", "move_over_0.5_Å": "2 O", "bonds_broken": "1 In–O", "bonds_made": "2 In–O"}, "atoms_within_3.5_Å_xyz": "H 0.00 0.00 0.00; In 0.17 -1.61 -0.90; In -1.67 1.11 -1.09; O -0.89 -0.31 -2.38; O 2.41 -0.86 1.09; O -1.46 -2.35 0.38; O -0.22 1.42 2.42; In 1.88 1.11 1.87; O -0.84 2.83 -0.30; O 1.43 1.82 -1.91; O -3.02 0.28 0.20; Ga -2.64 -1.25 1.17; O 1.54 -1.31 -2.65; Ga 0.94 3.21 -0.79", "H's_wavenumbers_cm⁻¹": [1333, 764, 606], "highest_filled_Kohn–Sham_level_with_over_8%_on_H,_where_near_or_over_the_valence_edge_eV": {"r²SCAN": -0.98, "HSE06": -1.79, "DD-PBE0": -2.47, "HISS": -2.59, "HSE06, relaxed": -1.81}, "formation_energy_eV": {"r²SCAN": 1.39, "HSE06": 1.31, "DD-PBE0": 1.0, "HISS": 0.98, "HSE06, relaxed": 1.26}, "of_which_the_images'_correction_in_r²SCAN_eV": 0.08, "a_lower_form_one_hop_away": {"hop": "H moves among the metals", "barrier_in_r²SCAN_eV": 0.73, "formation_energy_eV": {"r²SCAN": 1.12, "HSE06": 1.03, "DD-PBE0": 0.72, "HISS": 0.65, "HSE06, relaxed": 0.98}}, "to_add_for_a_free_energy_eV": {"for its H, against 0.05 bar of H₂": {"100 °C": 0.28}}}, {"charge": "−1", "searched_as": "a hydroxyl beside two trapped electrons", "starting_structures": "97, of which 61 gave electrons to the conduction band, 9 went to another place or bonding and 4 trapped their charge elsewhere in the film", "hydrogen_is": "a hydroxyl", "hydrogen": [{"nearest_O_Å": 0.98, "next_O_Å": 2.09, "between_those_O_Å": 3.01, "nearest_O's_metals": "Zn at 2.16 Å (4 O), In at 2.31 Å (6 O), In at 2.34 Å (6 O)", "Bader_charge_e": 0.58}], "trapped_electrons": {"of_the_highest_filled_level": "In with 4 O has 22% (and gains 0.70 e), In with 5 O has 10% (and gains 0.28 e)", "closest_of_those_metals": "In–In at 2.76 Å, against 3.00 in the perfect film"}, "from_the_chosen_site_Å": 2.17, "film's_change": {"furthest_move": "O by 1.31 Å", "move_over_0.5_Å": "3 O and 1 In", "bonds_broken": "2 In–O", "bonds_made": "2 In–O"}, "atoms_within_3.5_Å_xyz": "H 0.00 0.00 0.00; O -0.61 -0.26 -0.72; O 1.49 1.14 0.92; Zn -2.40 -0.66 0.42; In -0.44 1.79 -1.78; O 1.75 -1.86 0.33; In -0.10 -2.54 -0.57; O -2.12 0.96 1.34; In 0.12 2.50 1.60; O -1.80 -2.45 0.62; O -0.73 3.05 -0.15; O 1.58 1.77 -2.12; In 2.67 -0.27 1.96; O 1.08 -2.13 -2.44; In 2.83 -1.44 -1.41; In 2.89 1.84 -0.57", "H's_wavenumbers_cm⁻¹": [3488, 1050, 771], "trapped_electrons'_Kohn–Sham_level_eV": {"r²SCAN": 0.12, "HSE06": -0.33, "DD-PBE0": -0.96, "HISS": -0.77, "HSE06, relaxed": -0.49}, "formation_energy_eV": {"r²SCAN": 0.69, "HSE06": 0.64, "DD-PBE0": 0.35, "HISS": 0.53, "HSE06, relaxed": 0.57}, "of_which_the_images'_correction_in_r²SCAN_eV": 0.06, "to_add_for_a_free_energy_eV": {"for its H, against 0.05 bar of H₂": {"100 °C": 0.45}}, "relaxed_at_+1,_in_r²SCAN_at_the_lower_cutoff": {"over_the_form_given_at_+1_eV": 0.0, "film's_furthest_atom_from_its_first_place_Å": 0.6}}], "level_(+1/−1)_from_the_conduction_edge_eV": {"r²SCAN": 0.99, "HSE06": 0.87, "DD-PBE0": 0.58, "HISS": 0.62, "HSE06, relaxed": 0.82}, "that_level_with_each_form_at_−1_eV": {"searched as H⁻ on metal": {"r²SCAN": 1.34, "HSE06": 1.21, "DD-PBE0": 0.9, "HISS": 0.85, "HSE06, relaxed": 1.16}, "searched as a hydroxyl beside two trapped electrons": {"r²SCAN": 0.99, "HSE06": 0.87, "DD-PBE0": 0.58, "HISS": 0.62, "HSE06, relaxed": 0.82}}, "that_level_with_the_lower_forms_one_hop_away_eV": {"r²SCAN": 0.99, "HSE06": 0.87, "DD-PBE0": 0.58, "HISS": 0.62, "HSE06, relaxed": 0.82}, "stable_charge_at_the_conduction_edge,_before_any_hop": {"r²SCAN": "+1", "HSE06": "+1", "DD-PBE0": "+1", "HISS": "+1", "HSE06, relaxed": "+1"}, "those_methods_agree_on_it": true, "notes": ["In the second form at −1, in r²SCAN, the highest filled level lies over the conduction edge or within 0.3 eV of it, so in a larger cell the band may take its electrons."], "note_on_the_runs": "A run of rough relaxations has up to four, with the time of all and the steps of the longest.", "run_times": ["rough r²SCAN relaxations of a search, in our DFT code, 29 runs (177 to 178 atoms): 69 to 668 s each on 8 vCPUs (AMD EPYC).", "relaxations with a learned potential, and not DFT, 2 runs (178 atoms): 8 s each on one shared H100.", "r²SCAN relaxation and single point, in our DFT code, 3 runs (178 atoms): 207 to 730 s each on 8 vCPUs (AMD EPYC, Intel Xeon).", "single points in HSE06, DD-PBE0, HISS, with the search for lower states, in our DFT code, 3 runs (177 to 178 atoms): 39 to 42 s each on one H200.", "HSE06 relaxation and single point, in our DFT code, 2 runs (178 atoms): 23 to 27 s each on one H100.", "r²SCAN force constants by finite differences, in our DFT code, 3 runs (178 atoms): 229 to 731 s each on 8 vCPUs (AMD EPYC, AMD EPYC 9755).", "HSE06 relaxation and single point, in our DFT code, 2 runs (177 to 178 atoms): 23 to 24 s each on one H200.", "the molecule H₂ in each method, in our DFT code (2 atoms): 65 s on one H200.", "rough r²SCAN relaxations of a search, in our DFT code, 27 runs (177 to 178 atoms): 158 to 3,408 s each on 4 vCPUs (AMD EPYC, Intel Xeon).", "single points in HSE06, DD-PBE0, HISS, with the search for lower states, in our DFT code (178 atoms): 42 s on one H100.", "rough r²SCAN relaxations of a search, in our DFT code (177 atoms): 9 s on one H200.", "r²SCAN relaxation and single point, in our DFT code (177 atoms): 12 s on one H200.", "single points in r²SCAN, HSE06, DD-PBE0, HISS, with the search for lower states, in our DFT code (177 atoms): 141 s on one H200.", "single points in HSE06, with the search for lower states, in our DFT code (177 atoms): 43 s on one H200."]}